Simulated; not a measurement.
{"formula": "MoN", "space_group": "P6_3mc", "property": "the elastic constants, and the bulk, shear and Young's moduli, in HSE06", "method": {"name": "small strains in HSE06, starting from the crystal as relaxed in HSE06", "program": "dft", "run_in": "HSE06", "as_run": ["There are no elastic constants in HSE06. A strained cell's energy doesn't fit a stress that is linear in the strain, as happens near an instability. That was in r²SCAN at HSE06's lattice, where the cells are first relaxed, so none was run in HSE06."], "in_general": "The crystal is relaxed in HSE06, with D3 dispersion if its ground state is in HSE06+D3 or has layers, chains or molecules, and strained slightly along each independent direction, in its magnetic order. Each cell's atoms are relaxed on a coarse k-mesh, and r²SCAN's change of stress on a fine one corrects for that, except in magnetic, correlated or nearly gapless insulators. The moduli are Hill's means at 0 K. The DFT code relaxes the crystal and each strained cell's atoms, and gives the stresses. Our own scripts combine them and fit the constants."}, "structure": {"cell": {"a": 5.692, "c": 5.601}, "sites": [["Mo", "2a", 0, 0, 0], ["Mo", "6c", 0.4856, 0.5144, 0.0047], ["N", "2b", "1/3", "2/3", 0.7306], ["N", "6c", 0.1667, 0.8333, 0.2603]], "relaxed_in": "HSE06", "starting_structure": "a measured one from the Crystallography Open Database"}, "values": {"bulk_modulus_in_HSE06_in_GPa": null, "shear_modulus_in_HSE06_in_GPa": null, "Young's_modulus_in_HSE06_in_GPa": null}, "notes_on_the_results": {"notes": ["There are no elastic constants in HSE06. A strained cell's energy doesn't fit a stress that is linear in the strain, as happens near an instability. That was in r²SCAN at HSE06's lattice, where the cells are first relaxed, so none was run in HSE06."]}, "run_times": {"this_calculation": ["r²SCAN relaxation in a fixed cell for the elastic constants, 5 runs (16 atoms, 10×10×10 k-mesh): from 37 s (5 steps) to 9.9 min (13 steps) on 16 vCPUs, summing to 19 min."]}}